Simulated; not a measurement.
{"formula": "Ca8Mn6Ti2O23", "space_group": "Pmm2", "property": "magnetic ground state among collinear orders", "method": {"name": "r²SCAN+U (U = 1.7 eV on Mn and 1.4 eV on Ti)", "program": "dft", "known_error": "On oxides and halides with a U in our tests, it told rightly whether a magnet has a net moment or is an antiferromagnet in 158 of 184, missed measured ordered moments by 0.3 μB on average, and gave an order to 10 of 11 that really have none. Its competing phases and elements may have used any of our builds. Put on one zero, their energies agreed within 0.13 meV per atom in nine of ten, but about one magnetic run in fifty ended in another state."}, "notes": ["The moments are spins alone, and a site's is that within a sphere whose radius is about 0.4 of its atom's shortest bond.", "A label such as Mn1 counts that element's sites, in the structure's order.", "Moments that are too large can reverse the polarisation's sign, as they do in iron."], "caution": "Some of these results are doubtful; see the notes after them.", "structure": {"cell": {"a": 7.585, "b": 7.476, "c": 7.624}, "sites": [["Ca", "4i", 0.2344, 0.2421, 0], ["Ca", "4i", 0.235, 0.2431, 0.4849], ["Mn", "1a", 0, 0, 0.2368], ["Mn", "1a", 0, 0, 0.7371], ["Mn", "1b", 0, 0.5, 0.2446], ["Mn", "1b", 0, 0.5, 0.7363], ["Mn", "1c", 0.5, 0, 0.2311], ["Mn", "1d", 0.5, 0.5, 0.2363], ["Ti", "1c", 0.5, 0, 0.7208], ["Ti", "1d", 0.5, 0.5, 0.7471], ["O", "1a", 0, 0, 0.4861], ["O", "1a", 0, 0, 0.9855], ["O", "1b", 0, 0.5, 0.4904], ["O", "1b", 0, 0.5, 0.9912], ["O", "1c", 0.5, 0, 0.4689], ["O", "1c", 0.5, 0, 0.9747], ["O", "1d", 0.5, 0.5, 0.9771], ["O", "2e", 0.2476, 0, 0.7333], ["O", "2e", 0.2495, 0, 0.2262], ["O", "2f", 0.2525, 0.5, 0.2672], ["O", "2f", 0.2485, 0.5, 0.7233], ["O", "2g", 0, 0.2499, 0.2351], ["O", "2g", 0, 0.2492, 0.74], ["O", "2h", 0.5, 0.2503, 0.2339], ["O", "2h", 0.5, 0.2596, 0.6739]], "relaxed_in": "r²SCAN+U (U = 1.7 eV on Mn and 1.4 eV on Ti)", "starting_structure": "a calculated one from the Materials Project"}, "values": {"magnetic_order": "ferrimagnetic", "kind_of_order_is_decided_in_this_method": false, "net_moment_μB_per_formula_unit": 0.84, "magnetisation_T": 0.023, "site_moments_μB": {"Mn1": -2.8, "Mn2": -2.65, "Mn3": 2.76, "Mn4": 2.69, "Mn5": -2.56, "Mn6": 3.13, "O7": 0.05}, "spin_polarisation_at_fermi_level_percent": -8, "list_of_orders": [{"order": "the ground state's order (spins opposed in none of the Mn3–Mn4 pairs at 3.72 Å, all of the Mn2–Mn4 pairs at 3.77 Å, all of the Mn5–Mn6 pairs at 3.77 Å and all of the Mn1–Mn3 pairs at 3.77 Å)", "energy_meV_per_magnetic_atom": -12.4}, {"order": "spins opposed in all of the Mn3–Mn4 pairs at 3.72 Å, all of the Mn2–Mn4 pairs at 3.77 Å, all of the Mn5–Mn6 pairs at 3.77 Å and none of the Mn1–Mn3 pairs at 3.77 Å", "energy_meV_per_magnetic_atom": -11.1}, {"order": "spins opposed in none of the Mn3–Mn4 pairs at 3.72 Å, none of the Mn2–Mn4 pairs at 3.77 Å, all of the Mn5–Mn6 pairs at 3.77 Å and none of the Mn1–Mn3 pairs at 3.77 Å", "energy_meV_per_magnetic_atom": -9.5}, {"order": "parallel spins", "energy_meV_per_magnetic_atom": 0}, {"order": "spins opposed in all of the Mn3–Mn4 pairs at 3.72 Å, all of the Mn2–Mn4 pairs at 3.77 Å, all of the Mn5–Mn6 pairs at 3.77 Å and all of the Mn1–Mn3 pairs at 3.77 Å", "energy_meV_per_magnetic_atom": 66}]}, "ground_state": {"method": "r²SCAN+U", "program": "dft", "energy_above_hull_meV_per_atom": 76}, "notes_on_the_results": {"notes": ["By their coarse meshes of k-points, the list's energies can be several meV off.", "The polarisation is averaged over about 0.1 eV, and is negative since it favours the minority spin.", "The magnetic order is undecided, since the lowest states are too close to rank with confidence. One of them has a net moment of 12.0 μB per formula unit, and the values are for another. Spins are opposed in all of the Mn1–Mn3 pairs at 3.74 Å and in all of the Mn2–Mn4 pairs at 3.74 Å. The pairs that O bridges at over 140° are Mn–O–Mn at 3.74 Å (177 to 180°), 6/7 opposed; and Mn–O–Mn at 3.79 to 3.88 Å (168 to 180°), all parallel.", "This is the lowest state found from 55 collinear starts. The list's distances and energies, per Mn, are from rougher runs with fewer k-points, on the structure relaxed from parallel spins. With the two compared states relaxed and with the full k-points, this state lies 21 meV per Mn below parallel spins. The list leaves out further states, from −9.0 up.", "The electrons with a U may settle in several states, and this is the lowest that a search found in this cell.", "The crystal comes out as a metal with its U, which suits insulators: a U favours moments, and an order of charges or orbitals that would open a gap can be missed."]}}